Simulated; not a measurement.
{"material": "P4₂/mnm MoO₂(100) on R32 Ni₃Se₂(10-11)", "family": "joints between two conductors", "design": {"substrate": "Ni3Se2", "film": "MoO2 P4_2/mnm", "fit": 1}, "method": "One abrupt interface between two stoichiometric slabs in vacuum, at 0 K, with the film strained to the substrate. Indices are on the axes of each space group's standard setting. Each crystal was relaxed beforehand in r²SCAN+rVV10 in VASP. The learned potential PET-MAD ranked its faces and endings, and with D3 chose the arrangement, and but for magnetic metals and some other magnets set the film's thinning and inner displacements and each slab's far face, which DFT holds as they are. r²SCAN+rVV10 in our DFT code (PAW, 480 eV, dipole correction) relaxed up to 6 Å on each side of the interface, and the same atoms of each slab alone, for up to three pairs of endings. The values are those of the pair with the highest work of separation less the cost of its two cuts, which is the potential's less what the bare slabs gain in DFT.", "check_against_measurements": {"summary": "The works were compared with published values for 30 pairs. The 6 pairs of solid elements, whose values rest on estimated surface energies, were 0.27 J/m² off (root mean square), but the 24 of a metal on a carbide, nitride or boride, mostly measured as liquid drops and then raised by 28% (the median by which the solid metals' calculated surface energies exceed their liquids' measured surface tensions), were 1.3 J/m² too high on average, and their differences hardly beat predicting none (1.15 against 1.26 J/m²). The work functions of 41 faces, nearly all of elements, were 0.31 eV off, and 0.11 eV too low on average. Works between other compounds, and the distance, are unchecked. About a fifth of the library was added after this comparison: most of its magnets, ordered alloys and semimetals, every crystal of over 24 atoms, and those with Pr, Nd or a noble gas.", "properties": {"work of separation": {"bar": "missed, with an error in a change of 1.18 J/m², against a bar of 0.45 and 1.44 for predicting no change", "least_change_taken_as_resolved": "1.45 J/m²"}, "contact potential": {"bar": "missed, with an error in a change of 0.41 eV, against a bar of 0.30 and 0.82 for predicting no change", "least_change_taken_as_resolved": "0.45 eV"}}}, "warnings": ["MoO₂ is taken to have no magnetic order, and so has no spin here, whether or not r²SCAN would give it a moment.", "Nothing tests how far the two crystals would react in time, or whether this interface could be grown. Other faces, endings or oxygen contents can give very different values."], "caution": "Some of these results are doubtful; see the notes after them.", "substrate": {"formula": "Ni3Se2", "space_group": "R32", "lattice_lengths_A": [5.96, 5.96, 7.173], "face": "(10-11)", "cells_in_the_ending": 1, "outer_planes_before_relaxing": "NiSe, Ni at 1.1 Å, NiSe at 2.1 Å", "on_the_relaxed_bare_face": "each element's outermost atom lies at a depth of 0.0 Å for Se and 0.3 Å for Ni", "bare_work_function_eV": 4.64}, "film": {"formula": "MoO2", "space_group": "P4_2/mnm", "lattice_lengths_A": [4.912, 4.912, 2.706], "face": "(100)", "cells_in_the_ending": 1, "outer_planes_before_relaxing": "O, Mo at 1.1 Å, O at 2.1 Å, O at 2.5 Å", "on_the_relaxed_bare_face": "each element's outermost atom lies at a depth of 0.0 Å for O and 1.3 Å for Mo", "note": "The lattice lengths are the unstrained crystal's, and the bare levels the strained film's.", "bare_work_function_eV": 6.16}, "fit": "9 cells of MoO₂(100) on 7 of Ni₃Se₂(10-11), with [013] along [2-31-1], in 122.9 Å² and 240 atoms; the film is strained by +3.6% and −0.9% in the plane and −2.2% along its normal", "values": {"work_of_separation_J_per_m2": 0.46, "shortest_distance_across_A": 1.98, "contact_potential_eV": 1.52}, "standard_errors": {}, "definitions": {"work_of_separation_J_per_m2": "The energy to part the interface into two relaxed slabs, with the film still strained.", "shortest_distance_across_A": "The shortest distance between an atom of the substrate and one of the film.", "contact_potential_eV": "The film's work function less the substrate's, on the bare faces that join."}, "search": ["the learned potential PET-MAD, with D3's dispersion, relaxed 32 placings, and has a work of separation of 0.43 J/m² for this one", "Ni₃Se₂ ends, before relaxing and in one cell of its face, in NiSe, Ni at 1.1 Å, NiSe at 2.1 Å", "MoO₂ ends, before relaxing and in one cell of its face, in O, Mo at 1.1 Å, O at 2.1 Å, O at 2.5 Å"], "other_endings": [], "bonding": "shortest distance across 1.98 Å (O–Ni, the film's atom first); contacts within 1.17 times their covalent radii and 0.7 Å of both atoms' shortest: O–Ni 3.3 per nm² at 1.98–2.07 Å", "structure": {"cell_A": [[-8.428, 4.19, 0.0], [-4.045, -12.569, 0.0], [0.0, 0.0, 38.4]], "symbols": "Se Ni Ni Ni Se Se Ni Ni Ni Se Se Ni Ni Ni Se Se Ni Ni Ni Se Se Ni Ni Ni Se Se Ni Ni Ni Se Se Ni Ni Ni Se Se Ni Ni Ni Se Se Ni Ni Ni Se Se Ni Ni Ni Se Se Ni Ni Ni Se Se Ni Ni Ni Se Se Ni Ni Ni Se Se Ni Ni Ni Se Se Ni Ni Ni Se Se Ni Ni Ni Se Se Ni Ni Ni Se Se Ni Ni Ni Se Se Ni Ni Ni Se Se Ni Ni Ni Se Se Ni Ni Ni Se O Mo O O Mo O O Mo O O Mo O O Mo O O Mo O O Mo O O Mo O O Mo O O Mo O O Mo O O Mo O O Mo O O Mo O O Mo O O Mo O O Mo O O Mo O O Mo O O Mo O O Mo O O Mo O O Mo O O Mo O O Mo O O Mo O O Mo O O Mo O O Mo O O Mo O O Mo O O Mo O O Mo O O Mo O O Mo O O Mo O O Mo O O Mo O O Mo O O Mo O O Mo O O Mo O O Mo O O Mo O O Mo O", "substrate_atoms": 105, "positions_from_the_learned_potential_A": [[-7.33, -7.52, 6.74], [-4.09, -5.44, 7.05], [-5.23, -7.49, 7.89], [-7.36, -4.22, 8.98], [-5.3, -5.38, 9.01], [-7.27, -7.34, 11.03], [-4.19, -5.28, 11.06], [-5.19, -7.39, 12.1], [-7.34, -4.24, 13.13], [-5.26, -5.31, 13.19], [-7.21, -7.38, 15.3], [-4.18, -5.24, 15.29], [-5.12, -7.37, 16.33], [-7.11, -8.57, 17.47], [-5.24, -5.27, 17.38], [-7.38, -3.33, 6.74], [-4.13, -1.25, 7.05], [-5.28, -3.3, 7.89], [-7.4, -0.03, 8.98], [-5.35, -1.19, 9.01], [-7.32, -3.15, 11.03], [-4.23, -1.09, 11.06], [-5.24, -3.2, 12.1], [-7.39, -0.03, 13.16], [-5.32, -1.12, 13.15], [-7.29, -3.11, 15.17], [-4.23, -1.07, 15.16], [-5.23, -3.14, 16.29], [-7.27, -4.29, 17.15], [-5.22, -1.03, 17.25], [-7.43, 0.86, 6.74], [-8.23, -9.63, 7.05], [-5.33, 0.89, 7.89], [-11.5, -8.41, 8.98], [-9.44, -9.57, 9.01], [-7.36, 1.04, 11.03], [-8.33, -9.47, 11.06], [-5.29, 0.99, 12.1], [-11.47, -8.44, 13.16], [-9.38, -9.5, 13.2], [-7.34, 1.08, 15.24], [-8.28, -9.44, 15.29], [-5.25, 1.06, 16.26], [-7.29, 0.1, 17.48], [-9.28, -9.49, 17.42], [-3.14, -7.52, 6.74], [-8.32, -1.25, 7.05], [-9.47, -3.3, 7.89], [-3.17, -4.22, 8.98], [-9.54, -1.19, 9.01], [-3.08, -7.34, 11.03], [-8.42, -1.09, 11.06], [-9.43, -3.2, 12.1], [-3.15, -4.24, 13.15], [-9.48, -1.11, 13.2], [-3.04, -7.28, 15.17], [-8.37, -1.01, 15.31], [-9.36, -3.12, 16.25], [-2.94, -8.42, 17.15], [-9.39, -1.01, 17.39], [-3.19, -3.33, 6.74], [-8.37, 2.94, 7.05], [-1.09, -3.3, 7.89], [-3.21, -0.03, 8.98], [-1.16, -1.19, 9.01], [-3.13, -3.15, 11.03], [-8.47, 3.1, 11.06], [-1.05, -3.2, 12.1], [-3.19, -0.04, 13.12], [-1.12, -1.12, 13.18], [-3.11, -3.15, 15.23], [-8.49, 3.1, 15.26], [-1.04, -3.15, 16.34], [-3.17, -4.14, 17.41], [-1.21, -1.09, 17.31], [-3.24, 0.86, 6.74], [-4.04, -9.63, 7.05], [-5.18, -11.68, 7.89], [-7.31, -8.41, 8.98], [-5.25, -9.57, 9.01], [-3.17, 1.04, 11.03], [-4.14, -9.47, 11.06], [-5.14, -11.58, 12.1], [-7.28, -8.42, 13.16], [-5.2, -9.51, 13.17], [-3.14, 1.08, 15.16], [-4.07, -9.48, 15.18], [-5.09, -11.55, 16.28], [-3.17, -0.03, 17.16], [-4.94, -9.48, 17.32], [-11.52, -7.52, 6.74], [-8.28, -5.44, 7.05], [-9.42, -7.49, 7.89], [-3.12, -8.41, 8.98], [-9.49, -5.38, 9.01], [-11.46, -7.34, 11.03], [-8.38, -5.28, 11.06], [-9.38, -7.39, 12.1], [-3.09, -8.42, 13.13], [-9.46, -5.33, 13.16], [-11.41, -7.42, 15.29], [-8.36, -5.31, 15.17], [-9.33, -7.42, 16.38], [-11.5, -8.62, 17.45], [-9.37, -5.28, 17.24], [-4.86, -1.14, 31.66], [-4.23, -2.35, 30.32], [-5.78, -11.57, 29.42], [-3.04, -1.53, 29.15], [-2.9, 0.17, 27.95], [-1.29, -0.42, 26.92], [-4.1, -0.65, 26.7], [-4.26, -2.37, 25.59], [-5.75, -11.52, 24.48], [-3.03, -1.49, 24.18], [-2.95, 0.3, 23.17], [-1.35, -0.49, 22.08], [-4.12, -0.63, 21.64], [-4.23, -2.5, 20.82], [-5.3, -11.3, 19.68], [-6.28, 1.19, 31.66], [-5.66, -0.02, 30.32], [-7.21, -9.24, 29.42], [-4.46, 0.79, 29.15], [-8.37, -10.07, 27.95], [-6.76, -10.66, 26.92], [-5.52, 1.68, 26.7], [-5.68, -0.04, 25.59], [-7.16, -9.25, 24.5], [-4.53, 0.74, 24.26], [-8.3, -10.17, 23.22], [-6.75, -10.59, 22.0], [-5.45, 1.7, 21.71], [-5.9, -0.04, 20.86], [-6.72, -8.74, 19.4], [-6.17, -8.59, 31.66], [-5.54, -9.8, 30.32], [-3.05, -6.45, 29.42], [-4.35, -8.98, 29.15], [-4.21, -7.28, 27.95], [-2.6, -7.87, 26.92], [-5.41, -8.09, 26.7], [-5.57, -9.82, 25.59], [-3.0, -6.41, 24.49], [-4.36, -8.94, 24.19], [-4.24, -7.12, 23.23], [-2.66, -7.94, 22.12], [-5.29, -7.98, 21.68], [-5.66, -9.72, 20.78], [-2.56, -6.19, 19.72], [-3.43, -3.47, 31.66], [-2.81, -4.68, 30.32], [-8.74, 2.86, 29.42], [-1.62, -3.86, 29.15], [-1.48, -2.15, 27.95], [-8.3, 1.44, 26.92], [-2.67, -2.97, 26.7], [-2.84, -4.7, 25.59], [-8.68, 2.88, 24.51], [-1.67, -3.88, 24.31], [-1.38, -2.23, 23.22], [-8.27, 1.48, 22.02], [-2.57, -2.94, 21.8], [-2.89, -4.64, 20.83], [-7.68, 3.6, 19.37], [-7.7, 3.51, 31.66], [-7.08, 2.3, 30.32], [-8.63, -6.91, 29.42], [-9.93, -9.45, 29.15], [-9.79, -7.74, 27.95], [-8.18, -8.34, 26.92], [-10.99, -8.56, 26.7], [-7.11, 2.28, 25.59], [-8.59, -6.86, 24.5], [-9.92, -9.42, 24.2], [-9.85, -7.6, 23.23], [-8.24, -8.38, 22.14], [-10.91, -8.5, 21.78], [-7.07, 2.31, 20.75], [-8.02, -6.5, 19.67], [-7.59, -6.26, 31.66], [-6.97, -7.47, 30.32], [-4.47, -4.12, 29.42], [-5.77, -6.65, 29.15], [-5.63, -4.95, 27.95], [-4.03, -5.54, 26.92], [-6.83, -5.77, 26.7], [-6.99, -7.49, 25.59], [-4.42, -4.09, 24.52], [-5.82, -6.68, 24.28], [-5.61, -4.94, 23.22], [-4.06, -5.46, 22.03], [-6.84, -5.77, 21.81], [-7.06, -7.6, 20.94], [-3.46, -3.55, 19.32], [-4.74, -10.92, 31.66], [-4.12, -12.13, 30.32], [-10.05, -4.59, 29.42], [-11.36, -7.12, 29.15], [-11.22, -5.41, 27.95], [-9.61, -6.01, 26.92], [-3.98, -10.42, 26.7], [-4.15, -12.15, 25.59], [-10.01, -4.59, 24.49], [-11.42, -7.16, 24.3], [-11.19, -5.52, 23.2], [-9.64, -5.96, 22.01], [-4.0, -10.48, 21.73], [-4.17, -12.3, 20.87], [-9.07, -3.87, 19.53], [-9.01, -3.93, 31.66], [-8.39, -5.15, 30.32], [-5.89, -1.79, 29.42], [-7.2, -4.33, 29.15], [-7.06, -2.62, 27.95], [-5.45, -3.21, 26.92], [-8.25, -3.44, 26.7], [-8.42, -5.16, 25.59], [-5.84, -1.76, 24.51], [-7.21, -4.33, 24.31], [-6.97, -2.65, 23.28], [-5.41, -3.24, 22.08], [-8.16, -3.38, 21.89], [-8.45, -5.07, 20.89], [-5.58, -1.61, 19.79], [-2.01, -5.8, 31.66], [-9.81, -2.82, 30.32], [-7.32, 0.54, 29.42], [-8.62, -2.0, 29.15], [-8.48, -0.29, 27.95], [-6.87, -0.89, 26.92], [-9.68, -1.11, 26.7], [-9.84, -2.84, 25.59], [-7.28, 0.59, 24.51], [-8.6, -1.96, 24.24], [-8.52, -0.15, 23.23], [-6.95, -0.86, 22.13], [-9.68, -1.09, 21.79], [-9.86, -2.94, 20.99], [-6.82, 0.78, 19.37]], "relaxed_positions_A": [[-7.33, -7.52, 6.74], [-4.09, -5.44, 7.05], [-5.23, -7.49, 7.89], [-7.36, -4.22, 8.98], [-5.3, -5.38, 9.01], [-7.27, -7.34, 11.03], [-4.19, -5.28, 11.06], [-5.19, -7.39, 12.1], [-7.34, -4.22, 13.13], [-5.26, -5.31, 13.19], [-7.21, -7.37, 15.3], [-4.19, -5.21, 15.28], [-5.11, -7.32, 16.32], [-7.1, -8.5, 17.48], [-5.24, -5.25, 17.41], [-7.38, -3.33, 6.74], [-4.13, -1.25, 7.05], [-5.28, -3.3, 7.89], [-7.4, -0.03, 8.98], [-5.35, -1.19, 9.01], [-7.32, -3.15, 11.03], [-4.23, -1.09, 11.06], [-5.24, -3.2, 12.1], [-7.39, -0.02, 13.15], [-5.31, -1.11, 13.15], [-7.28, -3.06, 15.15], [-4.22, -1.04, 15.17], [-5.22, -3.13, 16.28], [-7.27, -4.26, 17.12], [-5.21, -1.0, 17.28], [-7.43, 0.86, 6.74], [-8.23, -9.63, 7.05], [-5.33, 0.89, 7.89], [-11.5, -8.41, 8.98], [-9.44, -9.57, 9.01], [-7.36, 1.04, 11.03], [-8.33, -9.47, 11.06], [-5.29, 0.99, 12.1], [-11.48, -8.42, 13.16], [-9.39, -9.49, 13.19], [-7.34, 1.11, 15.24], [-8.3, -9.4, 15.3], [-5.25, 1.11, 16.28], [-7.28, 0.15, 17.44], [-9.27, -9.44, 17.49], [-3.14, -7.52, 6.74], [-8.32, -1.25, 7.05], [-9.47, -3.3, 7.89], [-3.17, -4.22, 8.98], [-9.54, -1.19, 9.01], [-3.08, -7.34, 11.03], [-8.42, -1.09, 11.06], [-9.43, -3.2, 12.1], [-3.15, -4.23, 13.15], [-9.48, -1.1, 13.19], [-3.03, -7.23, 15.15], [-8.37, -0.97, 15.29], [-9.34, -3.08, 16.23], [-2.93, -8.35, 17.14], [-9.37, -0.99, 17.42], [-3.19, -3.33, 6.74], [-8.37, 2.94, 7.05], [-1.09, -3.3, 7.89], [-3.21, -0.03, 8.98], [-1.16, -1.19, 9.01], [-3.13, -3.15, 11.03], [-8.47, 3.1, 11.06], [-1.05, -3.2, 12.1], [-3.19, -0.03, 13.12], [-1.12, -1.12, 13.18], [-3.11, -3.13, 15.23], [-8.5, 3.13, 15.27], [-1.05, -3.13, 16.35], [-3.17, -4.12, 17.39], [-1.24, -1.05, 17.32], [-3.24, 0.86, 6.74], [-4.04, -9.63, 7.05], [-5.18, -11.68, 7.89], [-7.31, -8.41, 8.98], [-5.25, -9.57, 9.01], [-3.17, 1.04, 11.03], [-4.14, -9.47, 11.06], [-5.14, -11.58, 12.1], [-7.28, -8.41, 13.17], [-5.19, -9.5, 13.17], [-3.14, 1.14, 15.15], [-4.05, -9.44, 15.18], [-5.1, -11.51, 16.28], [-3.18, 0.04, 17.15], [-4.93, -9.41, 17.31], [-11.52, -7.52, 6.74], [-8.28, -5.44, 7.05], [-9.42, -7.49, 7.89], [-3.12, -8.41, 8.98], [-9.49, -5.38, 9.01], [-11.46, -7.34, 11.03], [-8.38, -5.28, 11.06], [-9.38, -7.39, 12.1], [-3.09, -8.4, 13.13], [-9.46, -5.32, 13.16], [-11.4, -7.4, 15.31], [-8.34, -5.28, 15.17], [-9.33, -7.4, 16.39], [-11.52, -8.6, 17.45], [-9.36, -5.24, 17.23], [-4.93, -1.21, 31.62], [-4.31, -2.42, 30.28], [-5.86, -11.63, 29.38], [-3.12, -1.6, 29.11], [-2.98, 0.11, 27.91], [-1.37, -0.49, 26.88], [-4.18, -0.71, 26.66], [-4.34, -2.44, 25.55], [-5.84, -11.6, 24.45], [-3.13, -1.58, 24.1], [-3.03, 0.25, 23.13], [-1.42, -0.5, 22.01], [-4.16, -0.67, 21.52], [-4.32, -2.55, 20.73], [-5.16, -11.22, 19.48], [-6.36, 1.12, 31.62], [-5.73, -0.09, 30.28], [-7.28, -9.3, 29.38], [-4.54, 0.73, 29.11], [-8.45, -10.13, 27.91], [-6.84, -10.73, 26.88], [-5.6, 1.62, 26.66], [-5.76, -0.11, 25.55], [-7.25, -9.31, 24.46], [-4.62, 0.69, 24.21], [-8.36, -10.23, 23.17], [-6.79, -10.66, 21.96], [-5.48, 1.68, 21.63], [-5.94, -0.11, 20.81], [-6.72, -8.8, 19.44], [-6.24, -8.65, 31.62], [-5.62, -9.87, 30.28], [-3.13, -6.51, 29.38], [-4.43, -9.05, 29.11], [-4.29, -7.34, 27.91], [-2.68, -7.93, 26.88], [-5.49, -8.16, 26.66], [-5.65, -9.88, 25.55], [-3.1, -6.48, 24.46], [-4.45, -9.02, 24.14], [-4.33, -7.18, 23.17], [-2.73, -7.95, 22.09], [-5.35, -8.04, 21.56], [-5.64, -9.87, 20.78], [-2.56, -6.24, 19.57], [-3.51, -3.53, 31.62], [-2.89, -4.74, 30.28], [-8.82, 2.8, 29.38], [-1.69, -3.92, 29.11], [-1.56, -2.22, 27.91], [-8.38, 1.38, 26.88], [-2.75, -3.04, 26.66], [-2.91, -4.76, 25.55], [-8.78, 2.81, 24.46], [-1.77, -3.94, 24.23], [-1.46, -2.3, 23.14], [-8.3, 1.46, 21.97], [-2.58, -2.99, 21.64], [-2.89, -4.77, 20.79], [-7.77, 3.52, 19.37], [-7.78, 3.45, 31.62], [-7.16, 2.24, 30.28], [-8.71, -6.98, 29.38], [-10.01, -9.51, 29.11], [-9.87, -7.81, 27.91], [-8.26, -8.4, 26.88], [-11.07, -8.62, 26.66], [-7.18, 2.22, 25.55], [-8.69, -6.94, 24.48], [-10.0, -9.5, 24.14], [-9.92, -7.65, 23.18], [-8.31, -8.4, 22.08], [-10.96, -8.52, 21.67], [-7.12, 2.26, 20.74], [-7.99, -6.53, 19.51], [-7.67, -6.33, 31.62], [-7.04, -7.54, 30.28], [-4.55, -4.18, 29.38], [-5.85, -6.72, 29.11], [-5.71, -5.01, 27.91], [-4.11, -5.61, 26.88], [-6.91, -5.83, 26.66], [-7.07, -7.56, 25.55], [-4.52, -4.17, 24.5], [-5.93, -6.73, 24.22], [-5.65, -5.01, 23.18], [-4.06, -5.53, 21.99], [-6.74, -5.76, 21.61], [-7.14, -7.58, 20.88], [-3.53, -3.62, 19.31], [-4.82, -10.98, 31.62], [-4.2, -12.19, 30.28], [-10.13, -4.65, 29.38], [-11.43, -7.18, 29.11], [-11.29, -5.48, 27.91], [-9.69, -6.07, 26.88], [-4.06, -10.49, 26.66], [-4.23, -12.21, 25.55], [-10.1, -4.65, 24.48], [-11.51, -7.21, 24.25], [-11.22, -5.57, 23.19], [-9.63, -6.0, 22.02], [-3.95, -10.47, 21.65], [-4.25, -12.24, 20.84], [-9.4, -4.1, 19.57], [-9.09, -4.0, 31.62], [-8.47, -5.21, 30.28], [-5.97, -1.86, 29.38], [-7.28, -4.39, 29.11], [-7.14, -2.68, 27.91], [-5.53, -3.28, 26.88], [-8.33, -3.5, 26.66], [-8.5, -5.23, 25.55], [-5.93, -1.85, 24.47], [-7.32, -4.41, 24.18], [-7.04, -2.7, 23.18], [-5.4, -3.26, 22.07], [-8.14, -3.39, 21.62], [-8.46, -5.21, 20.86], [-5.79, -1.76, 19.81], [-2.09, -5.86, 31.62], [-9.89, -2.88, 30.28], [-7.4, 0.47, 29.38], [-8.7, -2.06, 29.11], [-8.56, -0.36, 27.91], [-6.95, -0.95, 26.88], [-9.76, -1.18, 26.66], [-9.92, -2.9, 25.55], [-7.37, 0.52, 24.49], [-8.71, -2.04, 24.15], [-8.59, -0.19, 23.18], [-6.96, -0.89, 22.12], [-9.63, -1.09, 21.65], [-9.96, -2.93, 20.96], [-6.82, 0.79, 19.35]], "largest_force_eV_per_A": 0.133}, "notes_on_the_results": {"warnings": ["The joined cell has rearranged, moving an atom of O in MoO₂ by 1.2 Å, and another search could end elsewhere."]}, "run_times": ["structure search with the learned potential PET-MAD and D3 (240 atoms): 767 s on 16 vCPUs (AMD EPYC).", "r²SCAN+rVV10 relaxation of a slab in our DFT code, 3 runs (105 to 240 atoms): 122 to 3,010 s each on 16 vCPUs (AMD EPYC).", "r²SCAN+rVV10 single point of a slab in our DFT code (240 atoms): 526 s on 60 vCPUs (AMD EPYC).", "r²SCAN+rVV10 single point of a slab in our DFT code, 2 runs (105 to 135 atoms): 161 to 231 s each on 16 vCPUs (AMD EPYC)."]}